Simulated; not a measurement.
{"formula": "Mn4Pd3Au8", "space_group": "P4/mmm", "property": "Mössbauer parameters", "of": {"nucleus": "197Au"}, "method": {"name": "r²SCAN", "program": "dft", "known_error": "Those of linear gold(I) were 11 to 38% too small, and those of square-planar gold(III) up to 1.9 mm/s off, most of all where the measured one is near zero. These runs use the DFT code's usual PAW data, as the ground state did."}, "notes": ["The hyperfine field rests on the calculated magnetic order, leaves out its orbital and dipolar parts, which can be as large, and isn't given as a value. It has hardly been tested at this nucleus, and may be several times off.", "Spin–orbit coupling is left out, which can move the gradients at and beside Au. In our tests it moved some heavy elements' by next to nothing, and Bi's in Bi₂Se₃ by over half.", "The gradients are those of the magnetic state, whose order, uneven filling of the orbitals or slight distortion can give a site a gradient or an asymmetry that the structure's symmetry forbids.", "The remaining notes are on the crystal's structure and ground state.", "r²SCAN can give a metal moments that are too large, or that the real one lacks, and can choose the wrong order."], "caution": "The crystal's structure or ground state is in some doubt; see the notes after the results.", "values": {"sites": {"Au": {"isomer_shift_mm_per_s": null, "quadrupole_splitting_mm_per_s": 1.26, "Vzz_1e21_V_per_m2": 11.9, "asymmetry": 0.11, "Vzz_axis": "towards a neighbouring Mn", "contact_hyperfine_field_T": null}}}, "structure": {"cell": {"a": 5.589, "c": 8.127}, "sites": [["Mn", "1a", 0, 0, 0], ["Mn", "1c", 0.5, 0.5, 0], ["Mn", "2e", 0, 0.5, 0.5], ["Pd", "1b", 0, 0, 0.5], ["Pd", "2f", 0, 0.5, 0], ["Au", "8r", 0.2525, 0.2525, 0.2542]], "relaxed_in": "r²SCAN", "starting_structure": "a calculated one from the Alexandria database"}, "ground_state": {"method": "r²SCAN", "program": "dft", "energy_above_hull_meV_per_atom": 52, "magnetic_order": "ferromagnetic", "kind_of_order_is_decided_in_this_method": false}, "notes_on_the_results": {"notes": ["The parameters are for atoms at rest. Velocities are for the γ ray of 77.3 keV. The splitting has the sign of eQVzz, for the ground level's tabulated quadrupole moment Q of +547 mb (Stone, IAEA, INDC(NDS)-0833, 2021).", "At Au the isomer shift comes out as +1.92 mm/s.", "At Au the calculation gives a contact hyperfine field of −89.5 T, counted as positive along the crystal's net spin moment.", "By Löwdin's projections in the DFT code, Au's d orbitals hold 9.72 electrons, and dxy + dx²−y² − (dxz + dyz)/2 − dz² is −0.02, with z along the axis of Vzz. These counts move charge from anions to cations, so they compare only between sites with like neighbours, and to about 0.03 electron. A positive imbalance makes Vzz more positive, but uneven p orbitals, which aren't counted, often outweigh it.", "The isomer shift is against a source in Pt, from the density at the nucleus by a straight line that is fitted to the measured shifts of 12 sites. It misses those by nearly a fifth of their range, so the shift isn't given as a value.", "The remaining notes are on the crystal's structure and ground state.", "The crystal's relaxation moved far from the starting structure.", "The crystal's relaxation began in space group Pm-3m with 15 atoms in the primitive cell, and didn't keep that symmetry.", "The magnetic order is undecided, since an order that lay near or below parallel spins in rougher runs has no final run on this structure."]}, "run_times": {"this_property": ["r²SCAN single point with electric field gradients (15 atoms, 720 k-points, spin-polarised): 5.4 min on 4 vCPUs (Intel Xeon).", "r²SCAN single point with electric field gradients on a coarser k-mesh as a check (15 atoms, 384 k-points, spin-polarised): 2.8 min on 4 vCPUs (Intel Xeon).", "r²SCAN single point (15 atoms, 360 k-points, spin-polarised): 1.9 min on 16 vCPUs (Intel Xeon).", "Together these used 63 vCPU-minutes."]}}